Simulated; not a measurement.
{"formula": "HfPt6Zn5", "space_group": "Cmmm", "property": "plasma frequency and Fermi velocity", "method": {"name": "r²SCAN", "program": "The DFT code and BoltzTraP2 26.3.1", "known_error": "In our tests on 28 metals, its plasma frequencies missed the measured ones by 13% in the median and were mostly too high, most of all in the magnets Fe and FeSn, at 1.7 and 2.6 times the measured."}, "notes": ["BoltzTraP2 interpolated the bands from 551 irreducible k-points. The sums over the Fermi surface are at 300 K, without spin–orbit coupling. The plasma frequency is Drude's, unscreened. All electrons are taken to have one mean free path λ, which isn't calculated. Correlations that make electrons heavier are left out."], "structure": {"cell": {"a": 4.075, "b": 12.115, "c": 7.191}, "sites": [["Hf", "2a", 0, 0, 0], ["Pt", "4l", 0, 0.5, 0.2544], ["Pt", "8n", 0, 0.1683, 0.2564], ["Zn", "2d", 0, 0, 0.5], ["Zn", "4i", 0, 0.3269, 0], ["Zn", "4j", 0, 0.3366, 0.5]], "relaxed_in": "r²SCAN", "starting_structure": "a calculated one from the Alexandria database"}, "values": {"plasma_frequency_eV": 5.16, "rms_fermi_velocity_1e5_m_per_s": 8.7, "resistivity_times_mean_free_path_1e-16_ohm_m2": 16.6, "lowest_plasma_frequency_eV": 3.28, "highest_plasma_frequency_eV": 6.78, "resistivity_times_mean_free_path_along_best_axis_1e-16_ohm_m2": 9.8, "resistivity_times_mean_free_path_along_worst_axis_1e-16_ohm_m2": 39.3}, "ground_state": {"method": "r²SCAN", "program": "dft", "energy_above_hull_meV_per_atom": 7, "magnetic_order": "none"}, "notes_on_the_results": {"notes": ["The plasma frequency is 6.78 eV along c, 4.80 along a and 3.28 along b, with a root mean square of 5.16. On their own k-mesh, these sums have 0.20 states per eV and atom at the Fermi level.", "The resistivity times λ is 9.80 × 10⁻¹⁶ Ω m² along c, 18.9 along a and 39.3 along b, with a harmonic mean of 16.6."]}, "run_times": {"this_property": ["r²SCAN single point with band energies, 5 runs (12 atoms, 240 k-points): from 11 s (bands at 88 k-points) to 25 s (bands at 320 k-points) on 16 vCPUs (AMD EPYC), summing to 98 s.", "BoltzTraP2, band interpolation and Boltzmann transport, 3 runs (12 atoms, 6 bands): from 8 s (204 irreducible k-points) to 10 s (551 irreducible k-points) on 4 vCPUs (AMD EPYC), summing to 27 s.", "Together these used 28 vCPU-minutes."]}}